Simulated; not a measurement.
{"formula": "NaTl3V2Cl9", "space_group": "C2/m", "property": "band gap", "method": {"name": "HSE06, without phonons or spin–orbit coupling", "program": "The DFT code, with its own PAW data", "known_error": "In our tests on 44 magnetic insulators of 3d metals, HSE06 missed the measured gap, mostly an edge of absorption, by 0.7 eV on average, and was usually too wide."}, "notes": ["Spin–orbit coupling, which is left out, may narrow or close this gap.", "In our tests on 202 insulators with thallium, it took 0.15 eV off the gap in the median, and up to 1.0.", "HSE06 can hold up moments and open a false gap in a compound that is really a metal, as many with one d electron or a mixed valence are.", "HSE06 with spin–orbit coupling isn't set up here for magnets.", "The remaining notes are on the crystal's structure and ground state.", "r²SCAN+U+rVV10 can choose the wrong magnetic order, or give one to a crystal that really has none.", "With a U, an order of the d orbitals can distort a crystal far more than it really does."], "caution": "The crystal's structure or ground state is in some doubt; see the notes after the results.", "structure": {"cell": {"a": 12.22, "b": 6.997, "c": 8.653, "beta": 90.54}, "sites": [["Na", "2a", 0, 0, 0], ["Tl", "2c", 0, 0, 0.5], ["Tl", "4i", 0.3332, 0, 0.1456], ["V", "4i", 0.3325, 0, 0.6618], ["Cl", "2d", 0, 0.5, 0.5], ["Cl", "4f", 0.25, 0.25, 0.5], ["Cl", "4i", 0.1719, 0, 0.8189], ["Cl", "8j", 0.0881, 0.2608, 0.1796]], "relaxed_in": "r²SCAN+U+rVV10 (U = 1 eV on V)", "starting_structure": "a calculated one from the Alexandria database"}, "values": {"band_gap_eV": 0.61, "gap_type": null, "least_direct_gap_eV": null, "band_gap_with_spin_orbit_eV": null, "sizes_of_the_largest_moments_within_atomic_spheres_μB": {"V": 2.49}}, "ground_state": {"method": "r²SCAN+U+rVV10", "program": "dft", "energy_above_hull_meV_per_atom": 27, "band_gap_eV": 0.0, "band_gap_with_spin_orbit_eV": 0.0, "magnetic_order": "antiferromagnetic"}, "notes_on_the_results": {"notes": ["The band edges were sought over the whole zone, but the least direct gap wasn't.", "HSE06's state is the lowest that the DFT code found in a search among other orbitals, spin states and valences, in the ground state's cell and magnetic order.", "It lies 2.6 meV per atom below the state that HSE06 reaches without a search, which over the whole zone has no gap, or one under 0.05 eV.", "Atoms of V whose moments are alike in size in r²SCAN+U+rVV10, at about 2.10 μB, have from 1.89 to 2.49 μB in it.", "Its electrons have less symmetry than the structure, which wasn't relaxed in that state.", "A distortion would probably widen the gap.", "The search can miss a lower state, and doesn't try orders of the charges or orbitals that need a larger cell.", "The gap is from a k-mesh of 12 points, and changes by under 1% on one of 36.", "The structure was relaxed as a metal's, since r²SCAN+U+rVV10 leaves it no gap.", "The remaining notes are on the crystal's structure and ground state.", "The crystal's relaxation began in space group P-3m1 with 15 atoms in the primitive cell, and didn't keep that symmetry.", "The ground state's Fermi level lies about 0.2 eV below a gap of about 1.7 eV, with 2 holes between them for every 30 atoms.", "The crystal comes out as a metal with its U, which suits insulators: a U favours moments, and an order of charges or orbitals that would open a gap can be missed."]}, "run_times": {"this_property": ["HSE06 single point (30 atoms, 12 k-points, spin-polarised): 3.6 min on 16 vCPUs (Intel Xeon).", "HSE06 search for a lower state of the electrons (30 atoms, 12 k-points, spin-polarised): 24 min on 16 vCPUs (Intel Xeon).", "HSE06 single point with a search for the band edges (30 atoms, 12 k-points, spin-polarised): 83 s on 16 vCPUs (Intel Xeon).", "HSE06 single point with a search for the band edges, on a denser k-mesh (30 atoms, 36 k-points, spin-polarised): 2.2 min on 16 vCPUs (Intel Xeon).", "HSE06 single point, repeated for the band edges of the state without a search (30 atoms, 12 k-points, spin-polarised): 2.2 min on 16 vCPUs (Intel Xeon).", "HSE06 single point for the band edges of the state without a search (30 atoms, 12 k-points, spin-polarised): 7.5 min on 16 vCPUs (Intel Xeon).", "Together these used 11 vCPU-hours."]}}